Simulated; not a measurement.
{"formula": "TiP2O7", "space_group": "Pa-3", "property": "point defect", "of": {"defect": "Ti vacancy"}, "method": {"name": "r²SCAN supercell at one k-point, searched from several starting structures in PBEsol, corrected for its size, and set against HSE06's band edges", "program": "VASP 6.6.1, with our DFT code for the band edges and the permittivity, and pydefect 0.10.1 for the correction"}, "notes": ["Only the nearest neighbours are listed, so longer bonds may be left out.", "The remaining notes are on the crystal's structure and ground state.", "A real form can lie above another if it is made at high pressure or temperature. DFT can also misrank two forms, as r²SCAN puts rutile above anatase, and hcp Co above bcc.", "In a wide-gap oxide of Ti, V, Nb, Ta, Mo or W, the gap in r²SCAN is typically 0 to 15% below the measured edge of absorption, by our tests."], "caution": "Some of these results are doubtful; see the notes after them.", "structure": {"cell": {"a": 8.142}, "sites": [["Ti", "4a", 0, 0, 0], ["P", "8c", 0.3883, 0.3883, 0.3883], ["O", "4b", 0.5, 0.5, 0.5], ["O", "24d", 0.0583, 0.7129, 0.4147]], "relaxed_in": "r²SCAN", "starting_structure": "a calculated one from the Materials Project"}, "values": {"stable_charges": null, "transition_levels": null, "formation_energy_with_fermi_level_at_valence_band_top_eV": null, "formation_energy_with_fermi_level_in_mid_gap_eV": null}, "ground_state": {"method": "r²SCAN", "program": "our DFT code", "energy_above_hull_meV_per_atom": 26, "magnetic_order": "none"}, "notes_on_the_results": {"notes": ["Charges from +4 to −4 were calculated, in a supercell of 80 atoms whose images lie 11.5 Å apart. There, at one mean-value k-point, away from Γ, VASP relaxed 63 defect structures with PBEsol, and then, with r²SCAN, the best at each charge that the defect held. A relaxation stops, often at its first step in the second functional, once it is predicted to gain under 4 meV more in the first or 8 meV in the second, and that gain is counted. One that runs out of steps may have up to 50 meV left. The size correction (after Kumagai and Oba) uses a static permittivity of 13.7.", "The band edges are HSE06's, by our DFT code, 4.6 eV apart. Aligned by the mean electrostatic potential, HSE06's valence-band top lies 0.81 eV below r²SCAN's, and its conduction-band bottom 0.48 eV above r²SCAN's, whose gap is 3.27 eV with the supercell's settings. Unless it is said below, a deep level stays put while those edges move, so its depth changes by that edge's shift.", "The defect's levels aren't settled, since at a charge of +4 and −4 the whole cell rearranged. Started from the same rearrangement, the perfect supercell gains nothing that matters in PBEsol, so the rearrangement is the defect's own, and reaches too far for this cell.", "The study goes on without counting those runs of the defect, so none of the numbers below is settled. That leaves no calculated state at a charge of −4, though one there may be stable. It may lie far lower, so any formation energy below may be far too high, and any charge beyond those that were calculated is a guess. Started from the distortion around one of the defect's states, the perfect supercell falls by 0.39 eV in PBEsol, and each state's energy may hold a gain of that kind. As the Fermi level rises through the gap, the defect's charge goes from +4 to −1, then −3. (+4/−1) isn't settled: at a charge of +3, its electron might trap itself in so polar a crystal, and no distortion that would trap it was calculated. The charge of +4 may not be stable at all, since the state at a charge of 0 may lie lower. (−1/−3) isn't settled: it comes out 2.46 eV above the valence-band top and 2.10 eV below the conduction-band bottom, but would move towards the trapped hole's level by as much as that one is too deep, divided by its change of charge. The crossing (−2/−3) doesn't depend on that, and lies 2.28 eV above the valence-band top.", "At a charge of −3, with one unpaired electron and 59% of the atoms' spin on four O, its 6 nearest O (at first 1.93 Å away) move about 0.25 Å outwards. At a charge of −2, one O atom nearby moves 1.1 Å, and then has 1 O at 1.53 Å and 1 P at 1.63 Å, while 9 other O atoms move 0.6 to 0.9 Å. At a charge of +4, one O atom nearby moves 1.7 Å, and then has 2 O at 1.42 to 1.51 Å, while one other O atom moves 1.7 Å, and 6 atoms have between them formed 4 O–O bonds of 1.42 to 1.51 Å. At a charge of −1 the defect has the trapped hole. 72% of its orbital is on one O, with 14% on another O nearby. The first O's bond to P, of 1.45 Å, lengthens by 0.07 Å.", "Formation energy, not settled: 7.20 eV with the Fermi level in mid-gap (4.57 eV at the valence-band top and 0.72 eV at the conduction-band bottom), under the conditions of growth that favour the defect most, with a chemical potential, counted from the element at 0 K, of −9.63 eV for Ti, in equilibrium with O₂ gas at 1000 K and 1 bar and solid P₂O₅ from the Materials Project. Under the conditions that favour it least, it costs 5.83 eV more.", "At a charge of −3 the defect can capture a hole from the valence-band top, which frees 2.28 eV. Its luminescence isn't settled, since its levels aren't, so these numbers are only for information. The atoms then rearrange, by 22.0 amu^½ Å in mass-weighted distance, and give 0.75 eV to phonons, so the emission peaks at 1.54 eV. Of that relaxation, 0.45 eV is the correction for the cell's size, mostly for the ions' polarisation beyond it. The motion and its forces are only those within the cell. An atom moves by 1.5 Å or more, so that distance is too long if a like site lies nearer. By the forces that set off that motion, the phonons' mean energy is 66 meV, and so the Huang–Rhys factor is 11. That makes the band 0.52 eV wide at half its height in the cold, and 0.56 eV at 300 K. The two states' parabolas cross 0.79 eV up, which is the classical barrier to capture without light. Any error in HSE06's gap passes into these energies. This capture is at the level (−2/−3), 2.28 eV above the valence-band top and 2.28 eV below the conduction-band bottom. That isn't among the levels above, since the state at a charge of −2 misses being stable by 0.18 eV where it comes nearest. In that state, one O atom nearby moves 1.1 Å, and then has 1 O at 1.53 Å and 1 P at 1.63 Å, while 9 other O atoms move 0.6 to 0.9 Å.", "At a charge of +4, +2, −2 and −4 at least one starting structure didn't settle, or rearranged the whole cell, and is left out. At a charge of −2 or above, the vacancy's holes can bond the anions around it in many ways. So further starting structures brought those anions together, or moved one towards the empty site. The most promising new structures, if any, were also relaxed in r²SCAN, and count where it finds them clearly lower. A still lower one isn't ruled out.", "These further numbers aren't settled. States at a charge of +3, +2, +1 and 0 aren't counted, since this method can't put a further, loosely held hole on the same footing as the trapped first one. States at a charge of +4 and −4 aren't counted, since the whole cell rearranged. If they are counted, then by r²SCAN's own states, at +4, +3, +2, +1, 0, −1, −2, −3 and −4, without the trapped one, the metastable (+2/+1) lies 0.55 eV above the valence-band top, (+4/+1) lies 1.24 eV above the valence-band top, the metastable (+3/+2) lies 1.45 eV above the valence-band top, the metastable (0/−1) lies 1.61 eV above the valence-band top, (+1/−1) lies 1.61 eV above the valence-band top, the metastable (+4/+3) lies 1.72 eV above the valence-band top and (−3/−4) lies 1.67 eV below the conduction-band bottom.", "The remaining notes are on the crystal's structure and ground state.", "The crystal lies 26 meV per atom above another structure of this formula, one built by analogy with a form of TiAs₂O₇, in space group P2_1/c."], "on_the_method": {"known_error": "This sort of defect wasn't checked systematically, but donors' levels deeper than 0.1 eV were 0.4 eV from measured ones on average, and anion vacancies' 0.6 eV; formation energies were 0.5 eV off for Schottky and Frenkel pairs, nearly all in halides, and a like calculation of neutral oxygen vacancies was 0.8 eV off."}}, "run_times": {"this_property": ["Our DFT code, r²SCAN single point (40 atoms, 3×3×3 k-mesh): 10 s on 4 vCPUs (AMD EPYC).", "Our DFT code, HSE06 single point with band energies (40 atoms, 3×3×3 k-mesh, bands at 2 k-points): 99 s on 16 vCPUs (AMD EPYC).", "Our DFT code, r²SCAN single point with band energies (40 atoms, 32 k-points, bands at 4 k-points): 19 s on 4 vCPUs (AMD EPYC).", "Our DFT code, r²SCAN DFPT Γ-point phonons, permittivity and Born charges with their ground state (40 atoms, 3×3×3 k-mesh, further k-points of its own for the field's response): 97 s on 16 vCPUs (AMD EPYC).", "pydefect, finite-size charge corrections, 72 runs: 2 to 8 s each on 4 vCPUs (AMD EPYC), summing to 4.4 min.", "Its runs, timed or not, include those on the perfect crystal, and any on an element, but not those behind its hull of competing phases."]}}